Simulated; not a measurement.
{"formula": "Sc3Te4", "space_group": "R3m", "property": "plasma frequency and Fermi velocity", "method": {"name": "r²SCAN+rVV10", "program": "The DFT code and BoltzTraP2 26.3.1", "known_error": "In our tests on 28 metals, its plasma frequencies missed the measured ones by 13% in the median and were mostly too high, most of all in the magnets Fe and FeSn, at 1.7 and 2.6 times the measured."}, "notes": ["BoltzTraP2 interpolated the bands from 299 irreducible k-points. The sums over the Fermi surface are at 300 K, without spin–orbit coupling. The plasma frequency is Drude's, unscreened. All electrons are taken to have one mean free path λ, which isn't calculated. Correlations that make electrons heavier are left out."], "caution": "Some of these results are doubtful; see the notes after them.", "structure": {"cell": {"a": 4.122, "c": 41.001}, "sites": [["Sc", "3a", 0, 0, 0], ["Sc", "3a", 0, 0, 0.0886], ["Sc", "3a", 0, 0, 0.5099], ["Te", "3a", 0, 0, 0.2142], ["Te", "3a", 0, 0, 0.3799], ["Te", "3a", 0, 0, 0.63], ["Te", "3a", 0, 0, 0.7976]], "relaxed_in": "r²SCAN+rVV10", "starting_structure": "a calculated one from the Materials Project"}, "values": {"plasma_frequency_eV": 2.13, "rms_fermi_velocity_1e5_m_per_s": 3.85, "resistivity_times_mean_free_path_1e-16_ohm_m2": 42.4, "lowest_plasma_frequency_eV": 0.19, "highest_plasma_frequency_eV": 2.6, "resistivity_times_mean_free_path_along_best_axis_1e-16_ohm_m2": 28.3, "resistivity_times_mean_free_path_along_worst_axis_1e-16_ohm_m2": null}, "ground_state": {"method": "r²SCAN+rVV10", "program": "dft", "energy_above_hull_meV_per_atom": 84, "magnetic_order": "none"}, "notes_on_the_results": {"notes": ["The plasma frequency is 2.60 eV in the ab plane and 0.19 along c, with a root mean square of 2.13. On their own k-mesh, these sums have 0.33 states per eV and atom at the Fermi level.", "The resistivity times λ is 28.3 × 10⁻¹⁶ Ω m² in the ab plane and 4800 along c, with a harmonic mean of 42.4. A product of over 999 isn't given as a value, since it is only rough, and the k-mesh's noise can make it far too low.", "A plasma frequency under 0.2 eV may be mostly the k-mesh's noise.", "The remaining notes are on the crystal's structure and ground state.", "The crystal lies 84 meV per atom above another structure of this formula, one built by analogy with a form of Y₃Te₄, in space group Pbam."]}, "run_times": {"this_property": ["r²SCAN+rVV10 single point with band energies (7 atoms, 256 k-points, bands at 49 k-points): 18 s on 4 vCPUs (AMD EPYC).", "r²SCAN+rVV10 single point with band energies, 4 runs (7 atoms, 256 k-points): from 10 s (bands at 111 k-points) to 25 s (bands at 320 k-points) on 16 vCPUs (AMD EPYC), summing to 75 s.", "BoltzTraP2, band interpolation and Boltzmann transport, 3 runs (7 atoms, 3 bands): from 3 s (49 irreducible k-points) to 4 s (299 irreducible k-points) on 4 vCPUs, summing to 10 s.", "Together these used 22 vCPU-minutes."]}}